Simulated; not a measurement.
{"what": "the N 1s, Si 2p and O 1s XPS lines at a defect", "defect": "a dangling bond on Si, backed by three Si", "passivant": "N in place of the Si", "place": "0.6 Å into the Si from interface 1, the upper (001) face of Si under HfO₂", "stack": "HfO₂ on Si(001)", "series": ["XPS lines: one dangling bond's passivants (at H111, a dangling bond on Si, backed by three Si) in a stack of HfO₂ on Si(001), by the passivant", "XPS lines: N in place of the Si on the dangling bonds in a stack of HfO₂ on Si(001)"], "model": "The clean cell has 237 atoms and is 10.9 × 10.9 Å in the plane. It repeats 17 Å of Si and 14 Å of amorphous HfO₂, with no vacuum. The cell is a periodic stack of 17 Å of Si(001), at its own r²SCAN lattice in the plane, and 14 Å of amorphous HfO₂, of about 10.0 g/cm³. The channel's two faces have 24 Si–O and 4 Si–H bonds, and 2 Si–Si between their own atoms. The film has just enough oxygen to close every shell. The learned potentials NEP89 and PET-MAD melted the film and cooled it over about 160 ps, with restraints that kept the faces' chosen bonds, the layers and a small dipole, and kept it from crystallising. It was chosen from several such quenches for a clean gap and a weak field in the channel, in r²SCAN. r²SCAN made and undid 24 defects in it, to let it settle, and relaxed its atoms and its period. A real interface has many local structures, and this is only one model.", "method": "XPS binding energies by ΔSCF in VASP 6.6.1, with plane waves to 420 eV and PAW potentials, in the screened hybrid HSE06, the meta-GGA r²SCAN and the GGA PBEsol, each self-consistent. A binding energy is the total energy with one core electron taken from one atom, less the ground state's, with the atoms held. The valence electrons relax about the hole. The hole is spherical and has no spin, and the other core electrons are frozen, so there are no multiplets, spin–orbit splittings, satellites or widths. The structures were relaxed beforehand in our DFT code's HSE06. The runs have the one k-point (¼, ¼, ¼). The electron leaves the cell, and the hole's periodic images are removed by this study's own solution of Komsa and Pasquarello's model, with the layers' calculated optical permittivities. That leaves a lone hole at its nearest interface, with the thick layer on each side going on for ever, and with any layer of under 8.5 Å between them as it is. No layer has free carriers. The defect has the lowest form that a search found near its site, from starts that were built by rule or proposed by learned potentials. It's named as it was built, and its bonds show what it became. Only a few of the added and near atoms have a hole. Most near ones were picked for a bond to an added atom or for the largest change of their potential in our DFT code, so they aren't typical. Each charge has the spin that a search for lower electronic states found in our DFT code, and keeps it with the hole. Of the charges that stayed at the defect, those given are up to three that HSE06 has lowest as the Fermi level crosses the gap of Si, with the one at its top, and the neutral one of a bare O vacancy. None under −4 was tried, and those over +4 only for some impurities and added protons. The defect's own images are removed by that model too, with static permittivities, and its cell is lined up with the clean stack at the far atoms. The PAW files are H, Hf_sv_GW, N, O and Si_GW. VASP's warning from BRMIX comes once, as a charged cell's run starts from neutral atoms' densities, and is harmless there. Where mixing didn't settle, a run went on by direct minimisation, and any error from FEXCP is that first try's.", "known_errors": "Against measurements, this study's HSE06 values (r²SCAN's at metals) were off on average by 0.32 eV (28.4%) in 55 shifts of atoms at interfaces or defects (with the right sign in 50 of the 51 of 0.3 eV or more), 0.33 eV (12.1%) in 16 shifts between layers (with the right sign in 16 of the 16 of 0.3 eV or more) and 0.42 eV (42% of a typical shift of 1 eV) in 38 lines counted from another element's or from a metal's Fermi level. Our marks are 25% with nine right signs in ten for each of the first two groups, and 0.5 eV for the third. By those, the first misses. Without GeO₂'s values, whose miss led us to change Ge's PAW file, the first group was 0.29 eV (26.6%) off, and the first misses. 49 more measured values have no calculated one. A measured peak's assignment to a bonding is itself often inferred, and some were measured on another shell, as Ga's and Ge's 3d. Of the shifts in the first two groups, Si's 36 were 0.20 eV (10.8%) off; O's 12 were 0.50 eV (32.1%) off. As a test of the frozen core, HSE06's shifts between gas molecules were set against all-electron ΔSCF in PySCF: N 1s was, on average over 5 shifts, 0.07 eV (2%) off; Si 2p was, on average over 5 shifts, 0.26 eV (12%) too large; O 1s was, on average over 15 shifts, 0.02 eV (1%) off. In r²SCAN, a cell of twice the area moved six shifts in three clean stacks by up to 0.04 eV (4% of a shift of 1 eV), and a 4 × 4 mesh of k-points by up to 0.01. A shift between two layers includes this model's interface dipole. Its error can only be judged from the band offsets, which have the functional's own error too. In our DFT code's HSE06 its barrier for holes from Si into amorphous HfO₂, as a mean over its interfaces, is 0.20 eV (8%) under the median of 6 laboratories' measurements, which span 0.6 eV. Over this study's defects the size checks average 0.02, 0.03 and 0.07 eV at charges 0, ±1 and ±2 (about 9, 3 and 6% of the initial-state changes), though far-reaching forms have none. At ±3 and ±4, where few have one, the correction for the defect's images averages 0.4 eV (25%). No higher charge has one, so those are the least sure. ", "conventions": "A shift is positive where the binding energy is higher, and counts from a layer's mean line in the clean stack: Si 2p from that of the Si and O 1s from that of the amorphous HfO₂. A mean line is that of the layer's regular inner atoms, with their mean initial state and the mean screening of up to three of them. A shift's initial-state part is that of the core's Kohn–Sham level in the ground state, and its final-state part is the rest, which comes from how the hole is screened. Each binding energy is calculated as a difference from the same line in a gas, and put on an absolute scale by the measured N 1s at 405.56 eV in NH₃ (as given in Huang, J. Chem. Theory Comput., 20, 7990, 2024), Si 2p at 107.3 eV in SiH₄ (as given in Ozaki, arXiv:1607.05544, 2016) and O 1s at 539.9 eV in H₂O (as given in Huang, J. Chem. Theory Comput., 20, 7990, 2024). A shift uses no measured value. The valence edge of Si is its bulk's, at the layer's middle in the clean stack, in each functional's own bands, and a crystal's includes spin–orbit coupling. Its distance from this cell's last filled level is our DFT code's, with r²SCAN's for PBEsol. A measurement from the Fermi level is higher by that level's height over the edge. An IAO charge is an atom's charge in our DFT code's intrinsic atomic orbitals, in HSE06, without the hole. Atoms keep their numbers in the clean stack. A depth counts from the plane that divides two layers, which an interface's own atoms can lie on either side of. Interface 1 is the upper (001) face of Si under HfO₂. Interface 2 is the lower (001) face of Si under HfO₂. Added atoms follow the last. A change is an atom's binding energy with the defect, less its own in the clean stack. Places in Å count from the defect's centre, with z across the layers.", "mean_lines_of_the_clean_stack": [{"line": "Si 2p", "layer": "Si", "inner_atoms": 72, "of_which_a_hole_counts_in_the_mean": 1, "shift_eV": "the zero", "Si 2p binding energy from the valence edge of Si, eV": {"HSE06": 99.17, "r²SCAN": 99.31, "PBEsol": 99.63}, "standard_deviation_of_their_initial_state_shifts_in_PBEsol_eV": 0.08, "slope_of_the_layer's_initial_state_shifts_along_z_in_PBEsol_eV_per_nm": 0.1, "part of the line that is screening by the other layers, in the continuum model, eV": 0.02}, {"line": "O 1s", "layer": "amorphous HfO₂", "inner_atoms": 57, "of_which_a_hole_counts_in_the_mean": 3, "shift_eV": "the zero", "O 1s binding energy from the valence edge of Si, eV": {"HSE06": 529.99, "r²SCAN": 530.26, "PBEsol": 530.58}, "standard_deviation_of_their_initial_state_shifts_in_PBEsol_eV": 0.27, "slope_of_the_layer's_initial_state_shifts_along_z_in_PBEsol_eV_per_nm": 0.28, "part of the line that is screening by the other layers, in the continuum model, eV": -0.06}], "the_same_atoms_in_the_clean_stack": [{"atom": "Si91", "place": "1.8 Å into the Si from interface 1", "bonds_angstrom": {"Si100": 2.344, "Si83": 2.346, "Si97": 2.347, "Si82": 2.372}, "iao_charge": -0.1, "Si 2p shift, eV": {"HSE06": 0.05, "r²SCAN": 0.04, "PBEsol": 0.02}, "parts_of_PBEsol's_shift_eV": {"initial_state": -0.04, "final_state": 0.06}}, {"atom": "O105", "place": "0.3 Å into the amorphous HfO₂ from interface 1", "bonds_angstrom": {"Si98": 1.676, "Si103": 1.687, "Hf138": 2.811}, "bond_angles_degrees": [100, 119, 141], "iao_charge": -0.89, "O 1s shift, eV": {"HSE06": 1.31, "r²SCAN": 1.36, "PBEsol": 1.2}, "parts_of_PBEsol's_shift_eV": {"initial_state": 1.15, "final_state": 0.05}}], "with_the_defect": [{"charge": "0", "net_spin_moment_mu_B": 0, "Fermi levels at which our DFT code's HSE06 has it lowest of the charges that stayed at the defect, in eV over the valence edge of Si where that layer comes nearest, in a gap of 1.13 eV": [0.0, 1.13], "place": "1.0 Å into the Si from interface 1", "new_bonds_angstrom": {"Si91–N238": 1.83, "Si92–N238": 1.85, "Si99–N238": 1.86}, "atoms_with_a_hole": [{"atom": "N238", "which": "added", "place": "1.0 Å into the Si from interface 1", "bonds_angstrom": {"Si91": 1.826, "Si92": 1.849, "Si99": 1.857}, "bond_angles_degrees": [115, 116, 122], "iao_charge": -0.98, "N 1s binding energy from the valence edge of Si, eV": {"HSE06": 397.15, "r²SCAN": 397.3, "PBEsol": 397.56}}, {"atom": "Si91", "which": "bonded to the added N", "place": "1.7 Å into the Si from interface 1", "bonds_angstrom": {"N238": 1.826, "Si83": 2.337, "Si97": 2.443, "Si82": 2.467}, "iao_charge": 0.36, "Si 2p shift, eV": {"HSE06": 1.02, "r²SCAN": 0.97, "PBEsol": 0.84}, "parts_of_PBEsol's_shift_eV": {"initial_state": 0.81, "final_state": 0.03}, "change_eV": {"HSE06": 0.98, "r²SCAN": 0.93, "PBEsol": 0.82}, "parts_of_PBEsol's_change_eV": {"initial_state": 0.86, "final_state": -0.04}}, {"atom": "O105", "which": "4.3 Å from the defect's centre", "place": "0.4 Å into the amorphous HfO₂ from interface 1", "bonds_angstrom": {"Si98": 1.683, "Si103": 1.687, "Hf138": 2.72}, "bond_angles_degrees": [104, 120, 137], "iao_charge": -0.89, "O 1s shift, eV": {"HSE06": 1.33, "r²SCAN": 1.37, "PBEsol": 1.21}, "parts_of_PBEsol's_shift_eV": {"initial_state": 1.18, "final_state": 0.03}, "change_eV": {"HSE06": 0.02, "r²SCAN": 0.01, "PBEsol": 0.01}, "parts_of_PBEsol's_change_eV": {"initial_state": 0.03, "final_state": -0.02}}], "near_atoms_angstrom": {"N238": [0.0, 0.0, 0.0], "Si91": [-0.66, 1.57, -0.67], "Si92": [1.64, -0.67, -0.53], "Si99": [-1.26, -1.29, 0.43], "O110": [-1.58, -1.64, 1.98], "Si84": [0.74, -2.08, -2.19], "Si83": [-2.09, 0.68, -2.29], "Si96": [-3.24, -0.65, -0.77], "Si89": [-0.54, -3.3, -0.67], "Si75": [-0.66, -0.71, -3.52], "Si87": [3.22, 0.62, -1.96], "Si82": [0.65, 3.26, -1.9], "Si97": [-2.33, 3.01, 0.38], "Si103": [3.12, -2.17, 0.91], "O192": [2.0, 0.5, 3.33], "O106": [-3.58, 2.02, 1.01], "O105": [2.14, -3.45, 1.39]}, "PBEsol's initial-state changes of the near atoms' lines, with no hole, eV": {"Si91 2p": 0.86, "Si92 2p": 0.78, "Si99 2p": 0.58, "O110 1s": 0.09, "Si84 2p": -0.16, "Si83 2p": -0.12, "Si96 2p": 0.01, "Si89 2p": 0.02, "Si75 2p": -0.07, "Si87 2p": 0.11, "Si82 2p": 0.12, "Si97 2p": 0.13, "Si103 2p": 0.11, "O192 1s": -0.01, "O106 1s": -0.06, "O105 1s": 0.03}}], "agreement_of_the_functionals_on_the_changes": {"margin": 0.1, "all methods": {"on_each_atom's_sign": {"agree": 1, "disagree": 0, "too_close_to_tell": 1}, "on_each_pair's_order": {"agree": 1, "disagree": 0}}, "r²SCAN against HSE06": {"on_each_atom's_sign": {"agree": 1, "disagree": 0, "too_close_to_tell": 1}, "on_each_pair's_order": {"agree": 1, "disagree": 0}, "mean_difference": -0.03, "mean_absolute_difference_as_percent_of_the_mean_size": 6.0, "mean_absolute_difference_in_changes_between_atoms_as_percent_of_their_mean_size": 4.2}, "PBEsol against HSE06": {"on_each_atom's_sign": {"agree": 1, "disagree": 0, "too_close_to_tell": 1}, "on_each_pair's_order": {"agree": 1, "disagree": 0}, "mean_difference": -0.085, "mean_absolute_difference_as_percent_of_the_mean_size": 17.0, "mean_absolute_difference_in_changes_between_atoms_as_percent_of_their_mean_size": 15.6}}, "median minutes for one hole on 32 CPUs, with each functional starting from the last one's orbitals": {"PBEsol": 7.1, "r²SCAN": 7.0, "HSE06": 34.8}, "run_times": ["single points of the ground state in VASP, in PBEsol, then r²SCAN, then HSE06, 2 runs (236 to 237 atoms): 3,259 to 4,801 s each on 32 vCPUs (AMD EPYC).", "single points with a core hole in VASP, in PBEsol, then r²SCAN, then HSE06, 9 runs (236 to 237 atoms): 2,131 to 3,751 s each on 32 vCPUs (AMD EPYC, Intel Xeon)."]}